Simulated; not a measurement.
{"formula": "Ca5Mg", "space_group": "Cmmm", "property": "plasma frequency and Fermi velocity", "method": {"name": "r²SCAN", "program": "The DFT code and BoltzTraP2 26.3.1", "known_error": "In our tests on 28 metals, its plasma frequencies missed the measured ones by 13% in the median and were mostly too high, most of all in the magnets Fe and FeSn, at 1.7 and 2.6 times the measured."}, "notes": ["BoltzTraP2 interpolated the bands from 375 irreducible k-points. The sums over the Fermi surface are at 300 K, without spin–orbit coupling. The plasma frequency is Drude's, unscreened. All electrons are taken to have one mean free path λ, which isn't calculated. Correlations that make electrons heavier are left out."], "caution": "The crystal's structure or ground state is in some doubt; see the notes after the results.", "structure": {"cell": {"a": 5.343, "b": 15.989, "c": 5.455}, "sites": [["Ca", "2a", 0, 0, 0], ["Ca", "4i", 0, 0.3378, 0], ["Ca", "4j", 0, 0.1581, 0.5], ["Mg", "2c", 0.5, 0, 0.5]], "relaxed_in": "r²SCAN", "starting_structure": "a calculated one from the Alexandria database"}, "values": {"plasma_frequency_eV": 3.68, "rms_fermi_velocity_1e5_m_per_s": 4.36, "resistivity_times_mean_free_path_1e-16_ohm_m2": 17.1, "lowest_plasma_frequency_eV": 3.4, "highest_plasma_frequency_eV": 3.91, "resistivity_times_mean_free_path_along_best_axis_1e-16_ohm_m2": 15.3, "resistivity_times_mean_free_path_along_worst_axis_1e-16_ohm_m2": 20.2}, "ground_state": {"method": "r²SCAN", "program": "dft", "energy_above_hull_meV_per_atom": 35, "magnetic_order": "none"}, "notes_on_the_results": {"notes": ["The plasma frequency is 3.91 eV along c, 3.73 along a and 3.40 along b, with a root mean square of 3.68. On their own k-mesh, these sums have 1.06 states per eV and atom at the Fermi level.", "The resistivity times λ is 15.3 × 10⁻¹⁶ Ω m² along c, 16.5 along a and 20.2 along b, with a harmonic mean of 17.1.", "The remaining notes are on the crystal's structure and ground state.", "The crystal's relaxation moved far from the starting structure."]}, "run_times": {"this_property": ["r²SCAN single point with band energies (6 atoms, 200 k-points, bands at 62 k-points): 20 s on 4 vCPUs (Intel Xeon).", "r²SCAN single point with band energies, 4 runs (6 atoms, 200 k-points): from 5 s to 15 s (both of those: bands at 320 k-points) on 16 vCPUs, summing to 38 s.", "BoltzTraP2, band interpolation and Boltzmann transport, 3 runs (6 atoms, 7 bands): from 4 s (375 irreducible k-points) to 6 s (156 irreducible k-points) on 4 vCPUs (AMD EPYC), summing to 15 s.", "Together these used 12 vCPU-minutes."]}}